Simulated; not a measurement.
{"material": "amorphous Ta₇₇Ga₁₈Nb₅ oxide", "family": "optical oxide films and glasses", "design": {"base": "Ta", "second": "Nb", "second_percent": 5, "third": "Ga", "third_percent": 18, "fourth": null, "fourth_percent": 0}, "nominal_atomic_percent": {"Ga": 5.42, "Nb": 1.51, "O": 69.88, "Ta": 23.19}, "method": "One cell of this glass, which learned potentials quenched from the melt and DFT then relaxed. One cell's values scatter about the glass's. Springs kept the hot anions from pairing. So fast a quench leaves more disorder than a real glass has, and the composition may really crystallise or unmix. VASP then calculated the cells in r²SCAN+rVV10 at one k-point, without spin. A cell counts as relaxed if no force is over 0.15 eV/Å. A learned potential proposes how the ions follow a strain or a field, and directions in which it slides are pinned. That can leave one cell's modulus a fifth too high. The moduli are Voigt's averages, an upper bound. Neighbours are counted within 1.32 times the cation's usual distance to its three nearest anions, and their means are over the cations. The mean bond length averages each kind of bond's median. The formation energy is from the elements' crystals and molecules, whose runs had their own cutoff and k-meshes, with no correction. The electrons' responses are plain r²SCAN's. The spectrum is of independent electrons on a finer mesh, with the empty bands raised by HSE06's shift. Tauc's line is fitted where α is 30,000 to 200,000 per cm, and no gap is given where it ends well below the cells' lowest transitions. The index is at 633 nm, from ε∞ in a finite field, with that spectrum's dispersion.", "check_against_measurements": {"summary": "Against measurements on dense films and bulk glasses of oxides and oxynitrides, this method's mean error, and its root-mean-square error in a change, were: density 1% low and 5% (45 cases); Young's modulus 18% low and 21% (29 cases); index 1% high and 3% (34 cases); dielectric constant κ 3% low and 37% (76 cases); Tauc gap 13% low and 23% (31 cases, and 1 with no value). Over amorphous materials of all sorts, they were 1% high and 2% for 50 bond lengths, and 1% high and 13% for 53 coordination numbers. No formation energy or thermal conductivity was compared.", "properties": {"density": {"bar": "met", "least_change_taken_as_resolved": "12%"}, "Young's modulus": {"bar": "missed, with an error in a change of 21% (23% among films), against a bar of 11% and 64% for predicting no change", "least_change_taken_as_resolved": "26%"}, "refractive index": {"bar": "missed, with an error in a change of 4.1% among films, against a bar of 3.5% and 19% for predicting no change", "least_change_taken_as_resolved": "7%"}, "dielectric constant κ": {"bar": "missed, with an error in a change of 37% (45% among films), against a bar of 15% and 90% for predicting no change", "least_change_taken_as_resolved": "57%"}, "Tauc gap": {"bar": "missed, with an error in a change of 23%, against a bar of 9% and 39% for predicting no change", "least_change_taken_as_resolved": "26%"}, "mean bond length": {"bar": "missed, with an error in a change of 2.7% among films, against a bar of 2% and 22% for predicting no change", "least_change_taken_as_resolved": "4%"}, "mean coordination number": {"bar": "missed, with an error in a change of 13% (15% among films), against a bar of 10% and 69% for predicting no change", "least_change_taken_as_resolved": "17%"}}}, "atoms_in_the_cell": {"Ga": 6, "Nb": 1, "O": 69, "Ta": 23}, "density_g_per_cm3": 7.091, "youngs_modulus_gpa": 79.892, "mean_coordination": 5.5, "mean_bond_length_angstrom": 1.962, "formation_energy_ev_per_atom": -2.853, "static_dielectric_constant": 16.135, "refractive_index": 2.048, "tauc_gap_ev": 4.802, "bulk_modulus_gpa": 62.56, "shear_modulus_gpa": 31.034, "electronic_dielectric_constant": 4.035, "hse06_gap_between_levels_at_gamma_ev": 4.729, "failures": [], "structure_from_the_learned_potential": {"cubic_cell_side_angstrom": 11.328, "positions_angstrom": {"Ga": [[2.207, 0.716, 3.82], [6.53, 5.897, 10.361], [5.33, 2.799, 1.346], [10.707, 11.189, 8.945], [11.105, 3.001, 6.185], [11.175, 7.644, 6.678]], "Nb": [[7.574, 1.375, 8.436]], "O": [[0.547, 9.054, 5.351], [5.408, 10.264, 3.115], [8.216, 5.037, 4.033], [8.451, 10.304, 1.657], [7.161, 9.269, 5.37], [9.359, 2.378, 6.404], [9.619, 11.029, 5.473], [11.192, 6.572, 8.248], [9.956, 5.059, 0.84], [7.857, 4.704, 10.43], [0.799, 5.962, 10.779], [8.994, 11.26, 8.148], [10.892, 11.005, 1.44], [6.394, 1.338, 1.354], [5.121, 3.172, 10.889], [7.354, 0.303, 3.778], [0.722, 3.774, 7.571], [6.005, 5.931, 0.788], [2.523, 2.496, 4.136], [2.275, 10.846, 5.293], [0.251, 10.489, 7.51], [10.636, 4.038, 9.751], [5.671, 6.49, 3.412], [11.139, 3.998, 4.652], [1.696, 7.27, 6.502], [4.851, 1.069, 5.167], [9.665, 8.672, 7.052], [6.968, 9.201, 7.836], [8.5, 2.29, 9.666], [6.838, 7.658, 10.115], [5.161, 5.281, 9.297], [10.131, 6.426, 5.77], [6.614, 0.234, 9.379], [2.865, 9.247, 7.5], [4.682, 9.585, 5.657], [2.548, 0.373, 8.816], [6.212, 2.563, 7.667], [6.086, 9.956, 0.38], [2.626, 10.001, 11.282], [6.936, 2.899, 5.031], [2.278, 3.247, 9.684], [1.193, 8.043, 1.496], [6.594, 6.445, 5.838], [10.086, 7.898, 0.638], [10.569, 6.656, 2.998], [3.405, 2.53, 7.225], [9.393, 2.006, 3.534], [0.82, 1.478, 6.467], [8.454, 9.85, 10.406], [3.461, 5.113, 2.973], [4.766, 9.853, 9.457], [2.786, 8.569, 3.666], [2.618, 10.953, 2.453], [3.482, 5.375, 0.334], [7.226, 0.408, 6.329], [0.833, 2.408, 1.952], [0.112, 1.5, 9.141], [4.093, 8.04, 1.426], [9.593, 2.223, 0.86], [2.616, 5.504, 8.61], [1.082, 5.045, 2.036], [3.504, 2.705, 1.565], [11.06, 10.066, 10.287], [3.974, 7.347, 5.937], [2.591, 7.982, 9.541], [5.914, 3.921, 2.701], [5.045, 7.499, 8.102], [0.297, 0.621, 3.923], [4.898, 4.329, 5.472]], "Ta": [[0.675, 5.184, 9.034], [1.702, 2.004, 8.313], [3.16, 7.224, 7.917], [6.718, 10.933, 1.844], [10.025, 5.467, 4.265], [6.31, 4.912, 4.241], [5.798, 7.963, 6.42], [8.452, 9.954, 6.735], [2.326, 3.623, 2.625], [2.977, 9.916, 9.42], [9.87, 9.685, 0.367], [9.312, 3.73, 10.983], [4.562, 6.277, 1.842], [10.679, 1.372, 2.204], [0.261, 10.962, 5.717], [4.96, 2.644, 6.272], [5.888, 10.833, 4.858], [0.064, 6.369, 1.173], [3.858, 4.329, 10.206], [6.668, 9.455, 9.915], [8.302, 1.638, 4.994], [2.604, 9.216, 1.72], [2.612, 8.848, 5.463]]}}, "structure_relaxed_by_dft": {"cubic_cell_side_angstrom": 11.06, "positions_angstrom": {"Ga": [[2.698, 0.919, 3.847], [6.415, 5.757, 10.16], [4.867, 2.618, 1.528], [10.186, 10.661, 8.834], [10.846, 3.004, 6.058], [10.954, 7.376, 6.509]], "Nb": [[7.275, 1.378, 7.985]], "O": [[0.56, 8.807, 5.276], [5.482, 9.999, 2.759], [8.155, 4.834, 3.793], [8.777, 10.371, 1.426], [7.037, 8.985, 4.998], [9.06, 2.477, 6.109], [9.517, 10.795, 5.08], [11.058, 6.614, 8.223], [9.619, 4.75, 1.019], [7.265, 4.285, 10.881], [0.804, 5.768, 10.805], [8.713, 0.011, 7.659], [0.299, 10.671, 1.429], [6.272, 1.396, 1.305], [4.374, 2.541, 10.803], [7.372, 0.198, 3.525], [0.548, 3.717, 7.551], [5.735, 6.434, 0.637], [2.583, 2.71, 4.846], [2.324, 10.574, 5.246], [0.072, 10.179, 7.319], [9.965, 4.317, 9.512], [5.466, 6.461, 3.379], [0.193, 3.762, 4.441], [1.749, 6.965, 6.334], [4.54, 0.997, 4.855], [9.339, 8.27, 6.684], [6.829, 9.012, 7.447], [8.149, 2.437, 9.178], [7.139, 7.347, 9.592], [5.161, 4.818, 9.181], [10.201, 5.962, 5.575], [6.522, 0.218, 9.082], [2.888, 8.974, 7.348], [4.619, 9.276, 5.365], [2.479, 0.379, 8.671], [5.821, 2.305, 7.115], [6.421, 9.548, 0.282], [2.728, 9.931, 0.023], [6.732, 2.834, 4.382], [1.747, 3.254, 9.748], [0.581, 8.212, 1.328], [6.657, 6.182, 5.631], [9.49, 7.531, 0.308], [9.833, 6.89, 2.909], [3.229, 2.774, 7.574], [9.36, 1.974, 3.278], [0.755, 1.453, 6.502], [8.72, 9.738, 9.882], [3.068, 5.09, 3.037], [4.871, 9.475, 9.278], [2.442, 8.272, 3.52], [2.895, 10.683, 2.58], [3.483, 4.999, 0.387], [7.031, 0.407, 5.906], [0.863, 2.701, 1.853], [10.901, 1.295, 9.152], [3.486, 7.745, 1.377], [9.547, 1.923, 0.659], [2.562, 5.308, 8.533], [0.587, 5.26, 2.641], [3.298, 2.364, 2.533], [0.163, 9.64, 10.009], [3.965, 7.06, 5.758], [2.68, 7.756, 9.438], [5.488, 4.181, 2.375], [5.072, 7.142, 7.888], [0.653, 0.852, 3.823], [4.829, 4.295, 5.365]], "Ta": [[0.579, 5.094, 9.018], [1.407, 1.912, 8.387], [3.171, 6.972, 7.778], [6.89, 10.76, 1.633], [9.987, 5.334, 3.896], [6.248, 4.845, 4.087], [5.772, 7.696, 6.167], [8.354, 9.712, 6.271], [1.908, 3.701, 3.221], [3.071, 9.662, 9.253], [10.133, 9.319, 0.415], [8.894, 3.462, 10.756], [4.374, 6.142, 1.803], [10.736, 1.304, 2.072], [0.388, 10.757, 5.577], [4.278, 2.664, 6.046], [5.752, 10.556, 4.533], [10.713, 6.294, 1.168], [3.654, 3.996, 9.921], [6.861, 9.164, 9.518], [8.132, 1.676, 4.643], [2.265, 9.188, 1.709], [2.594, 8.544, 5.312]]}}, "run_times": ["melt and quench on the learned potential PET-MAD-S 1.6 (with VASP's single points, to correct its pressure), 6 runs (99 to 100 atoms): 6,770 to 7,978 s each on 4 vCPUs (AMD EPYC).", "r²SCAN+rVV10 relaxation in VASP, 6 runs (99 to 100 atoms): 528 to 2,370 s each on 16 vCPUs (AMD EPYC, Intel Xeon).", "r²SCAN response to a field in VASP, 4 runs (99 to 100 atoms): 1,554 to 4,529 s each on 16 vCPUs (AMD EPYC).", "r²SCAN response to a field in VASP (again, by damped steps, as the Born charges had missed their sum rule) (100 atoms): 4,582 s on 16 vCPUs (AMD EPYC).", "r²SCAN+rVV10 force constants in VASP, 4 runs (99 to 100 atoms): 988 to 1,763 s each on 16 vCPUs (AMD EPYC, Intel Xeon).", "r²SCAN+rVV10 elastic constants in VASP, 6 runs (99 to 100 atoms): 1,269 to 2,173 s each on 16 vCPUs (AMD EPYC).", "HSE06 levels in VASP, 4 runs (99 to 100 atoms): 153 to 599 s each on 16 vCPUs (AMD EPYC, Intel Xeon).", "r²SCAN optical spectrum in VASP, 4 runs (99 to 100 atoms): 547 to 1,072 s each on 16 vCPUs (AMD EPYC, Intel Xeon)."]}